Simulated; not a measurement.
{"property": "binding energies and charge levels of a defect pair", "host": "bulk hexagonal BN", "formula": "BN", "space_group": "P6_3/mmc", "defect": "B on a site of N next to N on a site of B", "symbol": "B_N–N_B", "method": "The defects' values and the gaps are calculated by DFT, and not measured. The main ones are the hybrid HSE06's, with PBE0's and r²SCAN's beside them where those were obtained. The program is the DFT code, a plane-wave PAW code, at 420 eV, with one mean-value k-point in each supercell. In every functional the cell is held at the measured lattice, and the host's sites and the distances between them are r²SCAN's. At each charge r²SCAN relaxed many starts in the small cell (sites, bonds made or broken, spins and random moves), and the best of those in the main cell. HSE06 then relaxed the best few at the charges that might be stable, with further starts where a carrier might settle on one atom. PBE0, whose gap is wider, relaxed HSE06's lowest states again. Charged cells have Kumagai and Oba's correction (Phys. Rev. B 89, 195205), by our own code, with the static permittivity. Band edges are the perfect crystal's in the same functional, a hybrid's from a coarse mesh plus r²SCAN's change to a fine one, and they aren't shifted to the measured gap. As a check of the size, r²SCAN's lowest structures were relaxed again in the large cell. There is no spin–orbit coupling, dispersion term or vibrational energy. Each run's spin is collinear and fixed. Open shells with no net spin were tried only on dangling bonds in a covalent crystal, or where some moments had turned over by themselves. Holes on separate anions were mostly tried only with parallel spins, so their net spin is undecided.", "known_error": "Against 60 measured levels of pairs, most of them in Si and none a deep one in an oxide, this method's HSE06 missed by 0.09 eV on average and by at most 0.42, so close levels or spins may be in the wrong order, and 14 of the 60 came out metastable or at or beyond a band's edge. Against 18 measured binding energies HSE06 missed by 0.21 eV on average and by at most 0.74, nearly always binding too strongly. Other functionals' values weren't checked against measurements. Levels in wide-gap oxides and nitrides are probably less sure, since they move with the share of exact exchange. The large cell moved about 95% of r²SCAN's levels and bindings by 0.09 eV or less, though it tends to move a layered host's further. Searching 61 defects again, with three times the random moves, found a lower state in HSE06 for 5 of them, by 0.2 to 0.5 eV, and at 7 of 183 stable charges.", "definitions": "The two parts are nearest neighbours of their kinds of site, and an interstitial lies beside its partner or on an atom beside it. A binding energy is the separate parts' energy less the pair's, so it's positive where they attract. At a fixed charge the parts share it in the cheapest way that their counted states allow, which may leave a hole (h⁺) or an electron (e⁻) to the crystal. At a given Fermi level each has its own stable charge, and electrons come and go at that level. A neutral defect is the lowest of its neutral state and its charged ones with their carriers given to the crystal, at the band's edge or self-trapped. Each charge has the lowest sites, shape and spin that were found for it, so a level may join states on unlike sites. Levels are thermodynamic. Stable charges, structures and unlabelled values are HSE06's. A level at or just beyond an edge is of a localised state, and may lie inside the real gap, above all where HSE06's is too narrow. Another functional's values are for the same charges, from its own valence band, and may lie outside its own gap. They're left out where no such state was obtained in it, or its lowest isn't counted. A state isn't counted if a carrier has over 30% of its weight spread on the far half of the atoms, so shallow, hydrogen-like levels are missing, and such a donor or acceptor shows as charged across the gap. Nor is one in which the host breaks down at an extreme charge, by joining its anions with more holes than the parts bring or by further atoms leaving their sites, though most that have a milder charge's shape do count, as do most pairs with v_O at +2. Such states weren't searched in full. A state's energy is its cell's less the perfect cell's, with its electrons exchanged at the valence band's top and no reservoir for its atoms. Its nearest atoms are in Å from its middle. An atom's moment is the spin in its share of the cell, which can be a neighbour's dangling bond's. A small v is a vacancy.", "notes_with_values_in_HSE06_unless_they_name_another_method": ["Some of these results are doubtful; see the notes after them."], "band_gap_eV": {"HSE06": 5.55, "PBE0": 6.3, "r2SCAN": 4.79}, "binding_energies": {"at_fixed_charge": [{"reaction": "B_N(0) + N_B(+1) → B_N–N_B(+1)", "binding_eV": {"HSE06": 5.34, "PBE0": 5.33, "r2SCAN": 5.1, "r2SCAN_in_the_large_cell": 5.12}}, {"reaction": "B_N(0) + N_B(0) → B_N–N_B(0)", "binding_eV": {"HSE06": 6.88, "PBE0": 6.87, "r2SCAN": 6.87, "r2SCAN_in_the_large_cell": 6.66}}, {"reaction": "B_N(-2) + N_B(0) → B_N–N_B(-2)", "binding_eV": {"HSE06": 8.75, "PBE0": 8.73, "r2SCAN": 8.84, "r2SCAN_in_the_large_cell": 8.81}}], "by_fermi_level_in_HSE06": [{"fermi_level": "the valence band's top", "reaction": "B_N(+1) + N_B(+2) + 2 e⁻ → B_N–N_B(+1)", "binding_eV": {"HSE06": 4.52}}, {"fermi_level": "mid-gap", "reaction": "B_N(0) + N_B(0) → B_N–N_B(0)", "binding_eV": {"HSE06": 6.88}}, {"fermi_level": "the conduction band's bottom", "reaction": "B_N(-2) + N_B(-1) → B_N–N_B(-2) + e⁻", "doubt": "Undecided, since in HSE06 it would move by -0.3 eV with the rearranged states that aren't counted.", "binding_eV": {"HSE06": 8.42}}], "between_neutral_defects_in_HSE06": {"binding_eV": {"HSE06": 6.88}, "with_their_carriers_in_the_crystal": []}}, "stable_charges_in_HSE06": [1, 0, -2], "charge_transition_levels": [{"transition": "(+1/0)", "above_valence_band_eV": {"HSE06": 0.44, "PBE0": 0.81, "r2SCAN": -0.32, "r2SCAN_in_the_large_cell": -0.16}, "below_conduction_band_in_HSE06_eV": 5.11}, {"transition": "(0/-2)", "above_valence_band_eV": {"HSE06": 3.08, "PBE0": 3.46, "r2SCAN": 2.43, "r2SCAN_in_the_large_cell": 2.35}, "below_conduction_band_in_HSE06_eV": 2.48}], "levels_of_metastable_charges_between": [{"transition": "(0/-1)", "above_valence_band_eV": {"HSE06": 5.25, "r2SCAN": 4.6}, "below_conduction_band_in_HSE06_eV": 0.3}, {"transition": "(-1/-2)", "above_valence_band_eV": {"HSE06": 0.9, "r2SCAN": 0.26}, "below_conduction_band_in_HSE06_eV": 4.65}], "parts_alone": {"B_N": {"stable_charges_in_HSE06": [1, 0, -1, -2], "charge_transition_levels": [{"transition": "(+1/0)", "above_valence_band_eV": {"HSE06": 0.59, "PBE0": 0.96, "r2SCAN": 0.28, "r2SCAN_in_the_large_cell": 0.26}, "below_conduction_band_in_HSE06_eV": 4.96}, {"transition": "(0/-1)", "above_valence_band_eV": {"HSE06": 3.37, "PBE0": 3.75, "r2SCAN": 2.74, "r2SCAN_in_the_large_cell": 2.78}, "below_conduction_band_in_HSE06_eV": 2.18}, {"transition": "(-1/-2)", "above_valence_band_eV": {"HSE06": 4.65, "PBE0": 5.03, "r2SCAN": 4.09, "r2SCAN_in_the_large_cell": 4.06}, "below_conduction_band_in_HSE06_eV": 0.9}]}, "N_B": {"stable_charges_in_HSE06": [2, 1, 0, -1], "charge_transition_levels": [{"transition": "(+2/+1)", "above_valence_band_eV": {"HSE06": 0.23, "PBE0": 0.58, "r2SCAN": -0.11, "r2SCAN_in_the_large_cell": -0.26}, "below_conduction_band_in_HSE06_eV": 5.32}, {"transition": "(+1/0)", "above_valence_band_eV": {"HSE06": 1.98, "PBE0": 2.35, "r2SCAN": 1.45, "r2SCAN_in_the_large_cell": 1.38}, "below_conduction_band_in_HSE06_eV": 3.57}, {"transition": "(0/-1)", "above_valence_band_eV": {"HSE06": 5.22, "PBE0": 5.6, "r2SCAN": 4.44, "r2SCAN_in_the_large_cell": 4.45}, "below_conduction_band_in_HSE06_eV": 0.33}]}}, "states": [{"method": "HSE06", "charge": 2, "stable_for_fermi_levels_eV": null, "net_spin_μB": 0, "structure": "One N lies 0.95 Å from a 3-fold site of B, with 1 N at 1.30 Å and 2 B at 1.40 to 1.58 Å. A 3-fold site of N is empty, 1.16 Å from the N. Of the host's other atoms, these have drawn together: B–B from 2.50 to 1.69 Å. Of the host's other atoms, these have drawn apart: N–B from 1.45 to 2.41 Å.", "energy_eV": {"HSE06": 7.786}, "of_which_Kumagai_Oba_correction_eV": 1.165}, {"method": "HSE06", "charge": 1, "stable_for_fermi_levels_eV": [0.0, 0.44], "net_spin_μB": 1, "structure": "One N lies 0.94 Å from a 3-fold site of B, with 1 N at 1.34 Å and 2 B at 1.38 to 1.55 Å. A 3-fold site of N is empty, 1.13 Å from the N. Of the host's other atoms, these have drawn together: B–B from 2.50 to 1.69 Å. Of the host's other atoms, these have drawn apart: N–B from 1.45 to 2.41 Å. Its largest moments, in μB, are 0.36 on N and 0.31 on N.", "energy_eV": {"HSE06": 6.78}, "of_which_Kumagai_Oba_correction_eV": 0.319, "nearest_atoms": ["N -0.55 -0.10 0.00", "B 0.15 1.09 0.02", "N -1.89 -0.21 -0.01", "B 0.24 -1.43 -0.02", "B 1.84 1.09 0.02"], "next_state_found": {"method": "HSE06", "higher_by_eV": {"HSE06": 0.37}, "net_spin_μB": 1, "structure": "One B lies on a 3-fold site of N, with 1 N at 1.43 Å and 2 B at 1.61 Å. One N lies on a 3-fold site of B, with 2 N at 1.36 Å and 1 B at 1.43 Å. Those two atoms are 1.43 Å apart. Its largest moments, in μB, are 0.29 on N, 0.18 on N, 0.18 on N and 0.14 on B."}}, {"method": "HSE06", "charge": 0, "stable_for_fermi_levels_eV": [0.44, 3.08], "net_spin_μB": 0, "structure": "One N lies 0.94 Å from a 3-fold site of B, with 2 B at 1.34 to 1.47 Å and 1 N at 1.42 Å. A 3-fold site of N is empty, 1.08 Å from the N. Of the host's other atoms, these have drawn together: B–B from 2.50 to 1.68 Å. Of the host's other atoms, these have drawn apart: N–B from 1.45 to 2.43 Å.", "energy_eV": {"HSE06": 7.224}, "of_which_Kumagai_Oba_correction_eV": 0, "nearest_atoms": ["N -0.53 -0.10 0.00", "B 0.13 1.07 0.01", "N -1.94 -0.20 0.00", "B 0.19 -1.38 0.00", "B 1.81 1.10 0.01"], "next_state_found": {"method": "HSE06", "higher_by_eV": {"HSE06": 0.79}, "net_spin_μB": 0, "structure": "One B lies on a 3-fold site of N, with 1 N at 1.37 Å and 2 B at 1.60 Å. One N lies on a 3-fold site of B, with 1 B at 1.37 Å and 2 N at 1.41 Å. Those two atoms are 1.37 Å apart."}}, {"method": "HSE06", "charge": -1, "stable_for_fermi_levels_eV": null, "net_spin_μB": 1, "structure": "One N lies 0.99 Å from a 3-fold site of B, with 2 B at 1.38 to 1.45 Å and 1 N at 1.42 Å. A 3-fold site of N is empty, 1.18 Å from the N. Of the host's other atoms, these have drawn together: B–B from 2.50 to 1.60 Å. Of the host's other atoms, these have drawn apart: N–B from 1.45 to 2.46 Å. Its largest moments, in μB, are 0.29 on B and 0.25 on B.", "energy_eV": {"HSE06": 12.474}, "of_which_Kumagai_Oba_correction_eV": 0.325}, {"method": "HSE06", "charge": -2, "stable_for_fermi_levels_eV": [3.08, 5.55], "net_spin_μB": 0, "structure": "One N lies between the sites, with 4 B at 1.56 to 1.64 Å. A 3-fold site of N is empty, 1.02 Å from the N.", "energy_eV": {"HSE06": 13.376}, "of_which_Kumagai_Oba_correction_eV": 1.305, "nearest_atoms": ["N 0.00 0.01 -0.51", "B -0.01 -1.28 0.37", "B 1.12 0.66 0.36", "B -1.13 0.66 0.35", "B 0.01 -0.01 -2.15"]}], "search": {"charges_tried": [-4, -3, -2, -1, 0, 1, 2, 3, 4], "r2SCAN_relaxations_in_the_small_cell": 374, "r2SCAN_relaxations_in_the_main_cell": 32, "HSE06_relaxations": 17}, "host_crystal": {"lattice": "measured (Wyckoff, Crystal Structures, volume 1, 1963), with the atoms relaxed in r²SCAN", "primitive_cell_Å": ["2.5040 0.0000 0.0000", "-1.2520 2.1685 0.0000", "0.0000 0.0000 6.6610"], "atoms_Å": ["B 0.0000 1.4457 1.6652", "B 1.2520 0.7228 4.9958", "N 0.0000 1.4457 4.9958", "N 1.2520 0.7228 1.6652"], "static_permittivity_in_r2SCAN_xx_yy_zz": [6.2, 6.2, 3.1], "supercells": {"small": {"atoms": 96, "nearest_image_Å": 10}, "main": {"atoms": 168, "nearest_image_Å": 12.8, "matrix": [[-2, 3, -1], [-2, 3, 1], [5, 3, -1]], "k_point": [0.23, 0.27, 0.25]}, "large": {"atoms": 344, "nearest_image_Å": 15.9}}}, "notes_on_the_results": {"notes_with_values_in_HSE06_unless_they_name_another_method": ["B_N(+1) has moved even the far atoms by 0.3 Å, so its energy may depend on the cell.", "B_N(+2) has a state in which atoms of the host have joined or left their sites to take the further holes, which isn't counted. It would lie under the less positive charges for a Fermi level below 0.08 eV.", "N_B(+2) moves, in r²SCAN, by +0.20 eV in the large cell, so its energy isn't converged with the size.", "N_B(-2) has a state in which atoms of the host have left their sites to take the further electrons, which isn't counted. It would lie under the more positive charges for a Fermi level above 5.09 eV.", "N_B(-1) has a state in which atoms of the host have left their sites to take the further electrons, which isn't counted. It would lie under the more positive charges for a Fermi level above 4.90 eV. The state that is given lies 0.33 eV above it."]}, "run_times": ["search of many r²SCAN relaxations, four at a time, in the small cell, 13 runs (96 atoms): 389 to 1,171 s each on 16 vCPUs (AMD EPYC).", "r²SCAN relaxation, in the main cell, 33 runs: 29 to 197 s each on 8 vCPUs (AMD EPYC, Intel Xeon).", "HSE06 band edges, in the primitive cell (4 atoms): 6 s on 32 vCPUs (AMD EPYC).", "r²SCAN band edges, in the primitive cell, 2 runs (4 atoms): 7 s each on 32 vCPUs (AMD EPYC).", "HSE06 relaxation, in the main cell, 18 runs: 6 to 16 s each on one H100.", "HSE06 relaxation, in the main cell, which ended unfinished, 2 runs: 18 s each on one H100.", "r²SCAN relaxation, in the large cell, 4 runs: 4 to 6 s each on one H100.", "PBE0 relaxation, in the main cell, 4 runs: 4 to 7 s each on one H100.", "PBE0 band edges, in the primitive cell (4 atoms): 7 s on 32 vCPUs (AMD EPYC)."]}